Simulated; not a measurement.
{"formula": "La2MgAg4Zn3", "space_group": "P-4m2", "property": "optical response and colour of a metal", "method": {"name": "r²SCAN", "program": "dft", "known_error": "In our tests on 21 metals, its reflectance near 633 nm missed the measured one by 4 percentage points in the median, but by 19 to 28 in copper, TiN and AuAl₂, and in an earlier test by 38 in VN."}, "notes": ["The spectrum is that of independent particles, without local fields or spin–orbit coupling. The free electrons' damping isn't calculated, but taken as 0.1 eV. The transitions between bands are smeared by 0.1 eV, and their lifetimes, which would smooth peaks and dips, are left out.", "A reflectance is a flat surface's at normal incidence, and the colour is that of its mirror reflection in daylight. They and ε are means over polarisations. The film is free-standing and has that mean ε, and the sunlight is AM1.5G. The sphere is far smaller than the wavelength, and a value for a range is a mean over photon energy.", "r²SCAN puts the filled d bands of Ag too high, so any transitions from them begin too low, in a true metal by some tenths of an eV. r²SCAN misplaces the f levels of La, so the transitions from or to them are unreliable.", "The lowest plasmon is taken as the first energy at which ε₁ rises through zero with an ε₂ under 2, or under 5 if that zero is sharp. The strongest peak of energy loss can lie far higher. Over 8 eV ε₁ often grazes zero, so the plasmon can be many eV wide, and another zero could have counted. Its energy hasn't been tested against measurement."], "structure": {"cell": {"a": 4.292, "c": 11.715}, "sites": [["La", "2g", 0, 0.5, 0.261], ["Mg", "1a", 0, 0, 0], ["Ag", "1c", 0.5, 0.5, 0.5], ["Ag", "1d", 0, 0, 0.5], ["Ag", "2g", 0, 0.5, 0.8556], ["Zn", "1b", 0.5, 0.5, 0], ["Zn", "2g", 0, 0.5, 0.6317]], "relaxed_in": "r²SCAN", "starting_structure": "a calculated one from the Alexandria database"}, "values": {"unscreened_plasma_energy_of_free_electrons_eV": 4.96, "least_unscreened_plasma_energy_over_polarisations_eV": 4.71, "polarisation_of_plasmon_and_onset": "none, as they are those of the mean ε", "lowest_plasmon_eV": 10.24, "interband_onset_eV": null, "reflectance_percent": {"450 nm": 51, "550 nm": 65, "633 nm": 69, "650 nm": 67}, "permittivity_at_633_nm": {"ε1": -11, "ε2": 13}, "interband_ε2": {"0.5 eV": 87, "0.75 eV": 49, "1 eV": 30, "1.25 eV": 22, "1.5 eV": 14, "2 eV": 11, "3 eV": 7.0, "5 eV": 4.8}, "plasmonic_quality_−ε1/ε2_at_633_nm": 0.91, "colour_CIELAB": {"L*": 84, "a*": 0, "b*": 11, "C*": 11}, "sunlight_absorbed_by_an_opaque_piece_percent": 29, "daylight_through_a_10_nm_film_percent": 39, "width_of_hyperbolic_range_eV": 0.0, "absorption_of_a_small_sphere_in_water_um2_per_um3": {"400 to 700 nm": 28, "700 to 1350 nm": 4.4}, "mean_interband_ε2_from_800_to_2500_nm": 36}, "ground_state": {"method": "r²SCAN", "program": "dft", "energy_above_hull_meV_per_atom": 60, "magnetic_order": "none"}, "notes_on_the_results": {"notes": ["The free electrons' plasma energy is 4.96 eV (5.1 across c and 4.7 along c). With the transitions between bands, the lowest plasmon lies at 10.24 eV, where the mean ε₁ rises through zero and ε₂, with the free electrons' part, is 1.1.", "The mean ε₂ of the transitions between bands is already over 1 at 0.3 eV, the lowest energy that is looked at, so no onset is given. A clear window, in which it stays under 1 just above the plasmon, is looked for only where the plasmon lies under 5 eV.", "At 633 nm, depending on the polarisation, it reflects 70% across c and 65% along c, a contrast of 6 points by the unrounded values.", "The absorption of a small sphere of it in water has no strong, clear peak between 0.5 and 5 eV, but rises to 84 μm² per μm³ by 5 eV. The sphere's plasmon needs ε₁ near −3.5 and a small ε₂.", "From 3.26 eV to 3.73 eV, ε₁ is negative for one polarisation and positive for another, and that is the widest of several such stretches. But to count as hyperbolic it has to be larger in size than ε₂ in both, and no such range is 0.05 eV wide. Within that stretch it comes nearest at 3.44 eV, where ε is −3.5 + 4.9i across c and 0.99 + 6.8i along c."]}, "run_times": {"this_property": ["r²SCAN single point with independent-particle optics (10 atoms, 294 k-points, 147-point k-mesh for the optics, 163 bands, k·p interpolation between the k-points): 1.8 min on 4 vCPUs (AMD EPYC)."]}}